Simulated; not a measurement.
{"formula": "MgZrPd2Ag2In2", "space_group": "P-4m2", "property": "electric field gradients and quadrupole couplings", "method": {"name": "r²SCAN", "program": "our DFT code", "known_error": "In our tests on 74 crystals, 83 quadrupole couplings of various elements lay typically 10% from the measured ones, and within 25% four times in five, though small ones can be far off."}, "notes": ["The gradients are for atoms at rest. Vzz is the tensor's principal value of largest size. A coupling is the size of eQVzz/h, for the isotope's tabulated quadrupole moment Q (Stone, IAEA, INDC(NDS)-0833, 2021). A site's number counts its element's sites in the structure's order.", "Spin–orbit coupling is left out, which can move the gradients at and beside In. In our tests it moved some heavy elements' by next to nothing, and Bi's in Bi₂Se₃ by over half.", "The gradient at Pd is what is left of large parts that cancel. In our repeats of gradients over 0.3 × 10²¹ V/m² that passed our other checks, our DFT code's and VASP's sizes differed by over a quarter at 3 of 36 sites of Pd and 12 of 55 of Pt."], "caution": "Some of these results are doubtful; see the notes after them.", "structure": {"cell": {"a": 4.722, "c": 6.525}, "sites": [["Mg", "1a", 0, 0, 0], ["Zr", "1c", 0.5, 0.5, 0.5], ["Pd", "2g", 0, 0.5, 0.2648], ["Ag", "2g", 0, 0.5, 0.7627], ["In", "1b", 0.5, 0.5, 0], ["In", "1d", 0, 0, 0.5]], "relaxed_in": "r²SCAN", "starting_structure": "a calculated one from the Open Quantum Materials Database"}, "values": {"sites": {"Mg": {"Vzz_1e21_V_per_m2": 0.12, "asymmetry": 0.0, "isotope": "25Mg", "quadrupole_coupling_size_MHz": 0.587, "highest_NQR_line_MHz": 0.176}, "Zr": {"Vzz_1e21_V_per_m2": -2.17, "asymmetry": 0.0, "isotope": "91Zr", "quadrupole_coupling_size_MHz": 9.24, "highest_NQR_line_MHz": 2.77}, "Pd": {"Vzz_1e21_V_per_m2": 2.28, "asymmetry": 0.71, "isotope": "105Pd", "quadrupole_coupling_size_MHz": 36.5, "highest_NQR_line_MHz": 10.1}, "Ag": {"Vzz_1e21_V_per_m2": 3.4, "asymmetry": 0.79}, "In1": {"Vzz_1e21_V_per_m2": -13.1, "asymmetry": 0.0, "Vzz_axis": "along c", "isotope": "115In", "quadrupole_coupling_size_MHz": 245, "highest_NQR_line_MHz": 40.9}, "In2": {"Vzz_1e21_V_per_m2": 6.92, "asymmetry": 0.0, "Vzz_axis": "along c", "isotope": "115In", "quadrupole_coupling_size_MHz": 129, "highest_NQR_line_MHz": 21.5}}}, "ground_state": {"method": "r²SCAN", "program": "our DFT code", "energy_above_hull_meV_per_atom": 44, "magnetic_order": "none"}, "notes_on_the_results": {"notes": ["By Löwdin's projections, In1's p orbital along the axis of Vzz holds 1.08 electrons, and the two across it 0.97 each on average; In2's p orbital along the axis of Vzz holds 0.90 electrons, and the two across it 0.92 each on average. These counts move charge from anions to cations, so they compare only between sites with like neighbours, and to about 0.03 electron. In our tests an imbalance of under 0.2 electron followed the gradient poorly.", "At Mg, Zr, Pd and Ag, a coarser mesh of k-points may change the gradient by up to a quarter, or by 0.04 × 10²¹ V/m² where it is small."]}, "run_times": {"this_property": ["Our DFT code, r²SCAN single point with electric field gradients (8 atoms, 2,592 k-points): 24 s on 16 vCPUs (AMD EPYC).", "Our DFT code, r²SCAN single point with electric field gradients (8 atoms, 1,280 k-points): 43 s on 4 vCPUs (AMD EPYC).", "Our DFT code, r²SCAN single point (8 atoms, 640 k-points): 33 s on 4 vCPUs (AMD EPYC).", "Together these used 11 vCPU-minutes."]}}